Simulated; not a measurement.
{"title": "Selective deposition: binding and first reactions of PhSH [benzenethiol] on bare W(110)", "notation": "A star marks what is bound to the surface.", "series": [{"series": "Selective deposition: PhSH [benzenethiol] on each surface", "what_changes": "the surface"}, {"series": "Selective deposition: each inhibitor on bare W(110)", "what_changes": "the inhibitor"}], "method": {"slab": "The slab was cut from the bulk crystal, with 4 atomic layers. The lowest 2 are held at the bulk's places. For this record DFT relaxed all but the 32 held atoms of the slab's 64 (W₆₄), in a periodic cell of 10.95 by 10.95 Å at 109° (1.13 nm²) that is 27.5 Å high.", "dft": "Plane-wave PAW DFT, with a cutoff of 510 eV (around which the plane waves fade out), a 3×3 mesh of k-points centred on Γ, Gaussian smearing of 0.2 eV and a dipole correction. Each gas is one molecule in a box, at the same cutoff. Structures were converged on r²SCAN+rVV10's own forces, to 0.03 eV/Å unless a doubt says otherwise, by our optimiser, in which a learned potential only chooses the next point. Each energy is then a single point with a search for lower electronic states, magnetic ones included. The values in optB88-vdW, rev-vdW-DF2 and RPBE are such single points on r²SCAN+rVV10's structures, and not those methods' own minima or saddles. RPBE has no dispersion term, so can put a state that dispersion binds, as it does a large adsorbed molecule, far too high.", "search_for_poses": "Poses of the whole molecule were proposed by the learned potential PET-MAD-S 1.6.0 and another learned potential, from 240 starts and by brief heating. DFT relaxed 6 of the lowest. The bound state is the lowest that stayed whole, of those and of the reactions' own starts, and a lower one may exist.", "search_for_reactions": "The sorts of reaction were chosen by rule, from the molecule's groups and the face's sites. Each was searched with the potential PET-MAD (PET-MAD-S 1.6, learned from r²SCAN without spin), with D3(BJ) added, from many docked starts at a few sites of each kind and from the lowest poses, by climbing from half-made bonds and by driving them. DFT followed the likeliest paths of the likeliest sorts, going by their tops and by how firmly their products are held. A product is its own path's, and a lower one may lie at another site. A saddle has a negative curvature in DFT, and was followed down on both sides. No barrier was searched for between the gas, the bound state and a path's own start. A lower path, or another reaction altogether, may exist.", "warnings": "The optimiser's points go through the program's interface for dynamics, which can warn of a trajectory's energy whenever the search jumps to an unrelated structure. A real change of electronic state at a given structure shows against its single point, and is then listed as a doubt.", "states": "All of these are r²SCAN+rVV10's, unless a key names another method. An atom's number is its place in the cell, and a bonded neighbour is any atom within about 1.3 times the sum of the covalent radii, which at a saddle can be a mere contact. Energies count from the surface before the step, with any arriving gas far away. An imaginary wavenumber is from DFT's curvature along a direction that the optimiser's model gave, so its size is a lower limit. Where a molecule has no bound empty level, its LUMO is a state of its box. A d band's centre is taken from 10 eV below the Fermi level to 5 eV above. The dipole is the whole cell's, and is positive where its positive end is on top. Positions are those of the molecule and the atoms that hold it, with the vacuum along +z."}, "known_errors": ["This method's transition states missed our check against measurements: r²SCAN+rVV10 put 18 of 19, mostly of small molecules on silicon and metals, lower against the gas than experiments do, and was off by 0.38 eV on average (76% of their mean size, or 3.7 decades in a rate at 250 °C), and rev-vdW-DF2 by 0.30 eV (59%). A second check judged r²SCAN+rVV10's mean errors by pass marks that we fixed beforehand. Its measurements are mostly of small molecules, and its desorptions mostly of weakly bound ones, near 200 K. The 55 free-energy barriers to desorption from metals were 22% off, mostly too high, which passes, but is no better than guessing one value for all (rev-vdW-DF2 was 30% off, mostly too low, and misses). Without Au and Ag r²SCAN+rVV10's error is 32%, which would miss. The 31 on bare oxides and graphite were 18% off, which passes (rev-vdW-DF2 was 29% off, and misses). The 20 prefactors of desorption were 1.5 decades off, mostly too high, which only just passes, but is no better than guessing one value for all. The 16 free-energy barriers to a first reaction on metals were 26% off, mostly too low, which misses (rev-vdW-DF2 was 26% off, mostly too low, and misses). The 14 free-energy barriers to a layer's decomposition on metals were 51% off, mostly too high, which misses, and is no better than guessing one value for all (rev-vdW-DF2 was 50% off, and misses). The worst was four times too high, in a perfect layer that left its fragments no free site, and 3 more layers gave no value. The 10 chances that a precursor reacts at a collision were 4.2 decades off, too high in 8, which misses, and is no better than guessing one value for all (rev-vdW-DF2 was 4.0 decades off, too high in 8, and misses). About half of those references are our estimates from the dose that saturates a face, whereas the calculation is for its best site. The 12 chances that H₂ or CH₄ reacts at a collision with a metal were 1.6 decades off, too high in 12, which passes (rev-vdW-DF2 was 1.0 decades off, too high in 10, and passes). The 43 full layers' densities were 27% off, which misses. On metals the outcome was right for 42 of 43 molecules that react on heating, and 18 of 27 that leave whole, which misses. Another 5 of its slowest cases hadn't ended. No rate was checked for a precursor of Mo, Ru or Hf, on a native oxide, or for any precursor on a layer.", "In r²SCAN+rVV10, 39 bound states moved by 0.02 eV on average (1% of the binding), and by 0.2 eV at most. The tops of 34 fastest reactions moved by 0.11 eV (11% of the barrier): four were lower by 0.1 to 0.5 eV, and three were higher, the worst by 0.8 and 1.2 eV. Once a slower reaction's top fell by 0.5 eV, which made it the fastest. Both searches share their potentials and their rules for sites, so they can miss the same path.", "Outside the rates, energies are electronic ones, extrapolated to no smearing, with no zero-point, thermal or entropy terms and no spin–orbit coupling. They hold for this slab and coverage, and the slab's size wasn't varied for this case.", "The face is one ideal slab, without steps, defects or impurities other than any that its description names, and it carries one such molecule in each cell.", "These are calculated steps on ideal slabs, and no forecast of whether or where a film grows, even where the methods agree. A rule that we built on such steps called 22 of 50 published cases of selective deposition rightly (44%), where always saying “no selectivity” gets 25."], "binding": {"value": {"quantity": "adsorption energy, which is negative where it binds. With its sign turned it's the barrier to desorption, if none lies in the way of adsorption", "eV": {"r²SCAN+rVV10": -3.91, "optB88-vdW": -2.94, "rev-vdW-DF2": -3.34, "RPBE": -1.35}, "agreement": "The slab's 3 methods with dispersion agree on the sign, and span 0.97 eV, or 25% of r²SCAN+rVV10's value. RPBE, without dispersion, has the same sign as r²SCAN+rVV10."}, "relaxed_poses_above_the_lowest_in_r²SCAN+rVV10_eV": "0.00 (it reacted), 0.09 (it reacted), 0.59 (it reacted), 1.96, 2.14, 2.19. These are the relaxations' own energies, before any search for a lower magnetic state.", "held_by": "3 bonds between its S and the face's W and 9 bonds between its C and the face's W", "shortest_distances_Å": {"its S to the face's W": 2.41, "its C to the face's W": 2.18}, "its_most_stretched_bond": "C–C, by 6%", "states": {"the surface alone": {"bonded_neighbours_Å": {"W53": "10 W at 2.68 to 3.16", "W61": "10 W at 2.68 to 3.16"}, "bader_charges_e": {"W53": -0.06, "W61": -0.06}, "work_function_eV": 4.99, "d_band_centres_from_the_fermi_level_eV": {"W53": -0.2, "W61": -0.2}, "dipole_e_Å": 0.06}, "the free molecule": {"bonded_neighbours_Å": {"S65": "H72 1.34, C66 1.76", "C68": "H74 1.08, C67 1.39, C69 1.39"}, "bader_charges_e": {"S65": 0.1, "C68": -0.01}, "homo_lumo_gap_eV": {"r²SCAN+rVV10": 4.36}}, "the bound molecule": {"bonded_neighbours_Å": {"W53": "C68 2.18, C69 2.56, C67 2.66, 10 W at 2.70 to 3.24", "W61": "S65 2.41, 10 W at 2.66 to 3.19", "S65": "H72 1.39, C66 1.78, W61 2.41, W64 2.52, W49 2.78", "C68": "H74 1.08, C69 1.45, C67 1.47, W53 2.18"}, "bader_charges_e": {"W53": 0.34, "W61": 0.16, "S65": -0.23, "C68": -0.22, "sum over the atoms from the gas": -1.49}, "work_function_eV": 3.94, "dipole_e_Å": 0.71}}, "vibrations": {"method": "r²SCAN+rVV10, harmonic, with imaginary wavenumbers written as negative", "moving_atoms": "C6H6S", "zero_point_energy_less_the_reactants_eV": -0.1, "wavenumbers_per_cm": [3155, 3147, 3139, 2908, 2867, 2207, 1401, 1356, 1329, 1317, 1293, 1190, 1127, 1073, 1029, 960, 949, 909, 890, 879, 858, 833, 751, 708, 635, 597, 547, 532, 508, 495, 383, 356, 308, 289, 268, 231, 185, 152, 134]}, "positions_Å": "W49 3.67 5.16 12.62; W50 2.68 7.74 12.64; W53 6.44 5.15 12.78; W54 5.48 7.73 12.75; W61 0.84 5.18 12.67; W64 1.86 2.59 12.70; S65 1.94 4.25 14.60; C66 3.49 5.11 14.81; C67 4.73 4.37 14.66; C68 6.02 5.02 14.92; C69 6.04 6.47 14.93; C70 4.84 7.26 14.88; C71 3.57 6.56 14.60; H72 1.40 4.18 15.87; H73 4.68 3.29 14.92; H74 6.76 4.49 15.51; H75 6.92 6.94 15.35; H76 4.79 8.16 15.48; H77 2.65 7.12 14.86"}, "reactions": [{"sort": "scission of its S–H bond", "equation": "PhSH → SPh* + H*, by S–H scission", "reacting_bonds": {"where_the_path's_search_began": "with the molecule's H brought to a W atom bonded to ten W, and its S to a W atom bonded to ten W", "bonds_to_break": ["S65–H72"], "pairs_that_the_search_drew_together": ["H72–W50", "S65–W55"]}, "outcome": "No barrier was found along this path. DFT followed it downhill to the reacted state. It starts 0.66 eV below the reactants apart, with the gas's nearest atom 3.8 Å from one of the surface's.", "values": [{"quantity": "reaction energy with all the products on the surface, from the reactants apart", "eV": {"r²SCAN+rVV10": -5.93, "optB88-vdW": -4.77, "rev-vdW-DF2": -5.2, "RPBE": -3.17}, "agreement": "The slab's 3 methods with dispersion agree on the sign, and span 1.16 eV, or 20% of r²SCAN+rVV10's value. RPBE, without dispersion, has the same sign as r²SCAN+rVV10."}], "states": [{"state": "the path's start", "is": "no minimum, but the point from which DFT's free relaxation began, as the potential's search placed it", "energy_eV": -0.66, "lengths_Å": {"S65–H72": 1.34, "H72–W50": 3.83, "S65–W55": 3.8}}, {"state": "the path's end", "is": "a minimum", "energy_eV": -5.93, "lengths_Å": {"S65–H72": 3.32, "H72–W50": 2.03, "S65–W55": 2.51}, "bonded_neighbours_Å": {"W50": "H72 2.03, S65 2.52, 10 W at 2.70 to 3.19", "W55": "S65 2.51, 10 W at 2.69 to 3.19", "S65": "C66 1.84, W54 2.50, W55 2.51, W50 2.52", "H72": "W49 1.92, W61 2.02, W50 2.03"}, "bader_charges_e": {"W50": 0.26, "W55": 0.14, "S65": -0.5, "H72": -0.5, "sum over the atoms from the gas": -2.15}, "work_function_eV": 4.15, "dipole_e_Å": 0.58, "other_bonds_since_the_reactants": "W49–H72, W50–S65, W53–C67, W53–C68, W53–C69, W54–S65, W54–C66, W54–C67 and 6 more formed"}], "positions_Å": {"the path's end": "W49 3.65 5.12 12.63; W50 2.69 7.76 12.71; W53 6.37 5.14 12.73; W54 5.48 7.74 12.68; W55 4.55 10.36 12.68; W57 9.15 5.16 12.66; W58 8.23 7.77 12.73; W61 0.89 5.18 12.65; S65 4.13 8.72 14.54; C66 5.61 7.67 14.83; C67 5.47 6.23 14.84; C68 6.64 5.39 14.91; C69 7.93 6.03 14.62; C70 8.10 7.47 14.90; C71 6.92 8.28 14.81; H72 2.37 6.04 13.73; H73 4.52 5.82 15.16; H74 6.60 4.47 15.47; H75 8.80 5.42 14.92; H76 8.95 7.82 15.46; H77 6.98 9.33 15.12"}}, {"sort": "scission of its C–S bond", "equation": "PhSH → S* + C₆H₅* + H*, in which further bonds part too", "reacting_bonds": {"where_the_path's_search_began": "with the molecule's C brought to a W atom bonded to ten W, and its S to a W atom bonded to ten W", "bonds_to_break": ["C66–S65"], "pairs_that_the_search_drew_together": ["C66–W49", "S65–W61"]}, "outcome": "One saddle was found on the path.", "doubts": ["Some of these results are doubtful; see the notes after them."], "values": [{"quantity": "barrier, from the bound molecule to the highest saddle", "eV": {"r²SCAN+rVV10": 0.48, "optB88-vdW": 0.33, "rev-vdW-DF2": 0.37, "RPBE": 0.37}, "agreement": "The slab's 3 methods with dispersion span 0.15 eV, or 31% of r²SCAN+rVV10's value."}, {"quantity": "energy of the highest saddle, from the reactants apart", "eV": {"r²SCAN+rVV10": -3.42, "optB88-vdW": -2.6, "rev-vdW-DF2": -2.97, "RPBE": -0.98}, "agreement": "The slab's 3 methods with dispersion agree on the sign, and span 0.82 eV, or 24% of r²SCAN+rVV10's value. RPBE, without dispersion, has the same sign as r²SCAN+rVV10."}, {"quantity": "reaction energy with all the products on the surface, from the reactants apart", "eV": {"r²SCAN+rVV10": -6.9, "optB88-vdW": -5.71, "rev-vdW-DF2": -6.1, "RPBE": -4.12}, "agreement": "The slab's 3 methods with dispersion agree on the sign, and span 1.19 eV, or 17% of r²SCAN+rVV10's value. RPBE, without dispersion, has the same sign as r²SCAN+rVV10."}], "notes": ["In the potential, 1 of the 21 paths that were found reached the product with no saddle."], "states": [{"state": "the saddle", "is": "a saddle", "energy_eV": -3.42, "lengths_Å": {"C66–S65": 2.11, "C66–W49": 2.08, "S65–W61": 2.42}, "imaginary_wavenumber_per_cm": 402, "bonded_neighbours_Å": {"W49": "C66 2.08, C67 2.38, C71 2.40, 10 W at 2.71 to 3.15, S65 3.02", "W61": "S65 2.42, 10 W at 2.67 to 3.18", "S65": "H72 1.41, C66 2.11, W61 2.42, W64 2.50, W49 3.02", "C66": "C67 1.43, C71 1.44, W49 2.08, S65 2.11"}, "bader_charges_e": {"W49": 0.4, "W61": 0.21, "S65": -0.37, "C66": -0.29, "sum over the atoms from the gas": -1.64}, "work_function_eV": 4.13, "dipole_e_Å": 0.59, "other_bonds_since_the_reactants": "W49–C67, W49–C71, W50–C71, W52–C67, W53–C67, W53–C68, W53–C69, W54–C69 and 2 more formed"}, {"state": "the path's end", "is": "a minimum", "energy_eV": -6.9, "lengths_Å": {"C66–S65": 5.32, "C66–W49": 2.11, "S65–W61": 2.4}, "bonded_neighbours_Å": {"W49": "C66 2.11, 10 W at 2.68 to 3.29", "W61": "S65 2.40, 10 W at 2.68 to 3.28", "S65": "W61 2.40, W60 2.43, W57 2.54", "C66": "C67 1.47, C71 1.48, W49 2.11, W53 2.38, W54 2.66"}, "bader_charges_e": {"W49": 0.33, "W61": 0.15, "S65": -0.92, "C66": -0.55, "sum over the atoms from the gas": -2.82}, "work_function_eV": 4.24, "dipole_e_Å": 0.53, "other_bonds_since_the_reactants": "W53–C66, W53–C67, W53–C68, W54–C66, W54–C69, W54–C70, W54–C71, W55–H72 and 5 more formed, and S65–H72 parted"}], "notes_on_the_results": {"doubts": ["By the path's end, W55–H72, W56–H72, W57–S65, W60–S65 and W60–H72 formed, and S65–H72 parted too. The energies include that.", "Another proposed path, which might be lower, came to nothing in DFT. It reacted in another way first."]}}], "other_sorts_that_were_searched": [{"sort": "scission of one of its C–H bonds", "equation": "PhSH → C₆H₅S* + H*, by C–H scission", "outcome": "The potential ranked it behind those above, so DFT didn't follow it."}], "rates": {"about": "Rates are by transition-state theory, from each named method's energies on r²SCAN+rVV10's structures, with a value for each temperature. The spread is the range of the methods' logarithms. rev-vdW-DF2 and optB88-vdW are close kin, so their agreement shows little. Gases are ideal, with their translation, rigid rotation, symmetry number and spin. Calculated vibrations are r²SCAN+rVV10's harmonic ones, of the whole molecule and of the surface's light atoms that it engages. A small imaginary one counts as real, and any under 50 cm⁻¹ is raised to that. Estimated vibrations come from a rule of ours, which turns a gas's rigid motions into soft vibrations and is fitted to calculated ones, so their prefactors are only typical ones. On 919 calculated states, most of them outside that fit, it misses the free energy's thermal part by 12% on average (about 13-fold in a rate at 280 °C), and by far more with bulky ligands, so it's shifted to match a like calculated state where there is one. Every site is taken to cover 0.2 nm², to match the calculated one, to ignore its neighbours and to trap each molecule that strikes it while it's empty. Desorption follows from that by detailed balance. “At once” marks a constant over kT/h, about 10¹³ s⁻¹, where this theory fails and no spread is given. A reaction's rate is how fast an unreacted site is converted for good, if that were its only reaction. A product can fall back until its by-product leaves, or until a further step uses it up, which is assumed to take a second. Only the time that a site spends unreacted is counted, so a rate can exceed that step's. A reaction with no barrier, whose product lies below the bound molecule, is taken straight from the gas, with no wait as that molecule, so its rate is an upper limit. An H atom that splits off an arriving molecule on a metal is assumed not to return. The rate includes the wait for a molecule, so it can't exceed the collisions, and methods that all reach that limit may still differ on the barrier. Tunnelling, other conformers and a weakly bound molecule's free gliding are left out, so the spread isn't the whole error. These are single steps on an ideal face, and not rates of growth.", "celsius": [150, 250, 350, 450], "gas_pressure_Pa": 10, "log10_collisions_with_a_site_per_second": [4.4, 4.3, 4.3, 4.3], "the_whole_molecule": {"vibrations": "calculated", "entropy_of_adsorption_J_per_mol_K_at_250_C_and_1_bar": -229, "desorption": {"log10_prefactor_per_second_at_250_C": 20.1, "arrhenius_activation_energy_eV_at_250_C": {"r²SCAN+rVV10": 3.96, "rev-vdW-DF2": 3.39, "optB88-vdW": 2.99}, "log10_rate_constant_per_second": {"r²SCAN+rVV10": [-27.1, -18.0, -11.9, -7.6], "rev-vdW-DF2": [-20.3, -12.6, -7.3, -3.6], "optB88-vdW": [-15.5, -8.7, -4.1, -0.8], "spread": [11.6, 9.3, 7.8, 6.8]}}, "log10_share_of_sites_taken_if_it_did_not_react": {"r²SCAN+rVV10": [0.0, 0.0, 0.0, 0.0], "rev-vdW-DF2": [0.0, 0.0, 0.0, 0.0], "optB88-vdW": [0.0, 0.0, 0.0, 0.0], "spread": [0.0, 0.0, 0.0, 0.0]}}, "reactions": [{"equation": "PhSH → SPh* + H*, by S–H scission", "note": "No barrier was found on the path to its product, so its rate is an upper limit.", "vibrations": "calculated", "log10_chance_that_a_colliding_molecule_reacts_before_it_leaves": {"r²SCAN+rVV10": [0.0, 0.0, 0.0, 0.0], "rev-vdW-DF2": [0.0, 0.0, 0.0, 0.0], "optB88-vdW": [0.0, 0.0, 0.0, 0.0], "spread": [0.0, 0.0, 0.0, 0.0]}, "log10_rate_per_site_per_second_if_it_were_the_only_reaction": {"r²SCAN+rVV10": [4.4, 4.3, 4.3, 4.3], "rev-vdW-DF2": [4.4, 4.3, 4.3, 4.3], "optB88-vdW": [4.4, 4.3, 4.3, 4.3], "spread": [0.0, 0.0, 0.0, 0.0]}}, {"equation": "PhSH → S* + C₆H₅* + H*, in which further bonds part too", "vibrations": "calculated and estimated", "over_its_transition_state_from_the_bound_molecule": {"log10_prefactor_per_second_at_250_C": 13.0, "log10_rate_constant_per_second": {"r²SCAN+rVV10": [6.6, 7.8, 8.7, 9.3], "rev-vdW-DF2": [8.0, 9.0, 9.6, 10.1], "optB88-vdW": [8.4, 9.3, 9.9, 10.3], "spread": [1.8, 1.5, 1.2, 1.0]}}, "log10_rate_per_site_per_second_if_it_were_the_only_reaction": {"r²SCAN+rVV10": [4.4, 4.3, 4.3, 4.3], "rev-vdW-DF2": [4.4, 4.3, 4.3, 4.3], "optB88-vdW": [4.4, 4.3, 4.3, 4.3], "spread": [0.0, 0.0, 0.0, 0.0]}}]}, "run_times": ["placing of the adsorbate's starts, by geometry alone: 3 s on 4 vCPUs (Intel Xeon).", "relaxations with a learned potential, and not DFT, 2 runs (77 atoms): 1 to 32 s each on one shared H100.", "anneals by molecular dynamics, and relaxations with a learned potential, and not DFT, 3 runs (77 atoms): 41 to 66 s each on one shared H100.", "search for poses with the learned potential PET-MAD-S 1.6.0 and D3 (77 atoms): 495 s on 16 vCPUs (Intel Xeon).", "r²SCAN+rVV10 relaxation, with the learned potential PET-MAD choosing the steps, 9 runs (64 to 77 atoms): 89 to 659 s each on 16 vCPUs (AMD EPYC).", "r²SCAN+rVV10 single point, with a search for lower electronic states, 9 runs (64 to 77 atoms): 486 to 1,259 s each on 16 vCPUs (AMD EPYC).", "r²SCAN+rVV10 relaxation of a molecule in the DFT code, with the learned potential PET-MAD choosing the steps (13 atoms): 38 s on 8 vCPUs (AMD EPYC).", "r²SCAN+rVV10 single point of a molecule in the DFT code, with a search for lower electronic states (13 atoms): 49 s on 8 vCPUs (AMD EPYC).", "search for the step's paths with the learned potential PET-MAD and D3(BJ), 3 runs (77 atoms): 1,080 to 2,978 s each on 16 vCPUs (AMD EPYC).", "r²SCAN+rVV10 search for saddles and their ends in the DFT code, with the learned potential PET-MAD choosing the steps, 2 runs (77 atoms): 1,441 to 9,996 s each on 16 vCPUs (AMD EPYC).", "rev-vdW-DF2 single point of a molecule in the DFT code, with a search for lower electronic states (13 atoms): 18 s on 8 vCPUs (AMD EPYC).", "optB88-vdW single point of a molecule in the DFT code, with a search for lower electronic states (13 atoms): 19 s on 8 vCPUs (AMD EPYC).", "RPBE single point of a molecule in the DFT code, with a search for lower electronic states (13 atoms): 10 s on 8 vCPUs (AMD EPYC).", "rev-vdW-DF2 single point, with a search for lower electronic states, 3 runs (64 to 77 atoms): 253 to 448 s each on 16 vCPUs (AMD EPYC, Intel Xeon).", "optB88-vdW single point, with a search for lower electronic states, 3 runs (64 to 77 atoms): 310 to 413 s each on 16 vCPUs (AMD EPYC).", "RPBE single point, with a search for lower electronic states, 3 runs (64 to 77 atoms): 242 to 435 s each on 16 vCPUs (AMD EPYC, Intel Xeon).", "rev-vdW-DF2 single points on 3 structures in the DFT code, with a search for lower electronic states (77 atoms): 1,436 s on 16 vCPUs (AMD EPYC).", "optB88-vdW single points on 3 structures in the DFT code, with a search for lower electronic states (77 atoms): 935 s on 16 vCPUs (AMD EPYC).", "RPBE single points on 3 structures in the DFT code, with a search for lower electronic states (77 atoms): 811 s on 16 vCPUs (AMD EPYC).", "r²SCAN+rVV10 force constants by finite differences in the DFT code, 2 runs (77 atoms): 3,113 to 4,973 s each on 16 vCPUs (AMD EPYC, Intel Xeon).", "r²SCAN+rVV10 force constants by finite differences in the DFT code (13 atoms): 321 s on 8 vCPUs (AMD EPYC)."]}